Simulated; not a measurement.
{"formula": "TbIr4B4", "space_group": "P4_2/n", "property": "surface energy and work function", "of": {"face": "(0 0 1)", "termination": "Ir2B2, with Tb at 0.44 Å beneath it as cut"}, "method": {"name": "r²SCAN on a slab", "program": "our DFT code", "known_error": "In our r²SCAN tests, work functions were 0.2 eV too low on average and up to 0.7 (37 faces of 16 crystals), and five elements' mean surface energies within 21% of measurement; compounds' are untested."}, "notes": ["The surface stress is rough: in our test on one face of a metal, it went from 0.8 to 1.9 N/m with the mesh and the thickness.", "The cut breaks 17.3 Ir–Ir (2.76 to 2.88 Å), 13.8 Ir–B (2.15 to 2.17 Å), 6.9 Tb–B (2.87 Å), 6.9 Tb–Ir (3.12 Å) and 3.5 B–B (1.84 Å) bonds per nm², besides 6.9 Tb–B (3.42 Å) contacts, for the two new faces together.", "The slab is bare and stoichiometric. A learned potential (PET-OMat) chose its cut and starting positions, from which r²SCAN relaxed it. A reconstruction may have been missed, and no other thickness was tried.", "The values leave out spin–orbit coupling.", "The remaining notes are on the crystal's structure and ground state.", "Tb is calculated as trivalent, with its 4f electrons held in the core, so their moment and levels are left out. Its PAW file is pslibrary's, regenerated with an added f projector that was set by agreement with VASP.", "The ground state's values with spin–orbit coupling are our DFT code's without it, plus the changes that VASP finds in r²SCAN, since our DFT code can't add it with our PAW files that hold 4f electrons in the core."], "values": {"surface_energy_J_per_m2": 2.23, "work_function_eV": 4.74, "tensile_surface_stress_averaged_over_directions_N_per_m": 3.5, "outer_atoms_move_out_from_slab_middle_A": {"B": -0.17, "Ir": -0.22}}, "structure": {"origin_choice": 2, "cell": {"a": 7.604, "c": 3.962}, "sites": [["Tb", "2a", 0.25, 0.25, 0.25], ["Ir", "8g", 0.0895, 0.6408, 0.1381], ["B", "8g", 0.0273, 0.9072, 0.1399]], "relaxed_in": "r²SCAN", "starting_structure": "a calculated one from the Materials Project", "slab": {"atoms": 54, "thickness_A": 11.9, "surface_cell": {"a": 7.6, "b": 7.6, "gamma": 90.0}}}, "ground_state": {"method": "r²SCAN", "program": "our DFT code", "energy_above_hull_meV_per_atom": 0, "magnetic_order_without_4f_moments": "none"}, "run_times": {"this_property": ["The learned potential PET-OMat, first guess at the structure, which DFT may not use (18 atoms): 15 s on 4 vCPUs (AMD EPYC).", "The learned potential PET-OMat, screening and relaxations of candidate slabs, 4 runs: from 1.8 min (at most 112 atoms, 1 face) to 5.3 min (at most 112 atoms, 13 faces) on 16 vCPUs, summing to 12 min.", "Our DFT code, r²SCAN relaxation in a fixed cell, 5 runs (cell with vacuum): from 85 s (54 atoms, 25 k-points, 7 steps) to 4.5 min (72 atoms, 25 k-points, 13 steps) on 16 vCPUs (Intel Xeon), summing to 13 min.", "Our DFT code, r²SCAN single point, 10 runs: from 35 s (18 atoms, 1,088 k-points) to 4.5 min (72 atoms, 56 k-points, cell with vacuum) on 16 vCPUs (Intel Xeon), summing to 25 min.", "Together these used 13 vCPU-hours.", "These runs were for 5 cuts of its faces together."]}}